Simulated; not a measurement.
{"formula": "C10H10O12Zn2", "space_group": "P2_1/c", "property": "relaxed structure and formation energy", "method": {"name": "r²SCAN+rVV10", "program": "dft", "known_error": "On molecular and organic crystals with hydrogen in our tests, none with a Hubbard U, it put 14 formation energies 0.1 eV per atom below their measured enthalpies, and made volumes 5% too small, on average. Its competing phases and elements may have used any of our builds. Put on one zero, their energies agreed within 0.13 meV per atom in nine of ten, but about one magnetic run in fifty ended in another state."}, "notes": ["The hull is built from a list of measured and predicted phases of these elements, in the same method. Most of those were relaxed by a learned potential and then loosely by DFT, which in a few left the potential's cell as it was.", "The formation energy leaves out zero-point energy, which matters with so much hydrogen.", "An organic compound can lie far above the hull and still keep, since its bonds change only over high barriers.", "The groups are judged by their atoms' distances, and leave out bonds to metals.", "A label such as H1 counts that element's sites, in the structure's order.", "The formation energy is relative to hcp Zn, H₂ molecules, graphite and O₂ molecules.", "Our list of phases has no other structure of this formula, so none was compared.", "The gap in r²SCAN+rVV10 is typically 20 to 30% too narrow, by our tests."], "structure": {"cell": {"a": 5.126, "b": 16.211, "c": 8.995, "beta": 116.25}, "sites": [["Zn", "4e", 0.0312, 0.1654, 0.3708], ["H", "4e", 0.0382, 0.0884, 0.6393], ["H", "4e", -0.0083, 0.6853, 0.8452], ["H", "4e", 0.3564, 0.0534, 0.5558], ["H", "4e", 0.3918, 0.6005, 0.6454], ["H", "4e", 0.4265, 0.6125, 0.9806], ["C", "4e", 0.0565, 0.0845, 0.026], ["C", "4e", 0.091, 0.1762, 0.0486], ["C", "4e", 0.2182, 0.5565, 0.5829], ["C", "4e", 0.2783, 0.0274, 0.1095], ["C", "4e", 0.4191, 0.554, 0.2775], ["O", "4e", 0.0621, 0.2156, 0.9216], ["O", "4e", 0.0715, 0.6374, 0.9189], ["O", "4e", 0.124, 0.2088, 0.1825], ["O", "4e", 0.2436, 0.503, 0.1789], ["O", "4e", 0.3722, 0.0913, 0.4743], ["O", "4e", 0.3557, 0.6285, 0.2891]], "relaxed_in": "r²SCAN+rVV10", "before_relaxation": {"source": "a measured one from the Crystallography Open Database", "space_group": "P2_1/c", "cell": {"a": 5.259, "b": 16.342, "c": 9.063, "beta": 117.14}, "sites": [["Zn", "4e", 0.0168, 0.1672, 0.3706], ["H", "4e", 0.002, 0.091, 0.63], ["H", "4e", 0.033, 0.672, 0.841], ["H", "4e", 0.343, 0.064, 0.548], ["H", "4e", 0.377, 0.591, 0.629], ["H", "4e", 0.47, 0.612, 0.978], ["C", "4e", 0.0508, 0.0844, 0.0267], ["C", "4e", 0.0791, 0.1756, 0.0491], ["C", "4e", 0.2201, 0.5548, 0.5803], ["C", "4e", 0.2748, 0.0285, 0.1078], ["C", "4e", 0.4248, 0.5558, 0.2782], ["O", "4e", 0.0523, 0.2149, 0.923], ["O", "4e", 0.078, 0.6354, 0.9158], ["O", "4e", 0.106, 0.2073, 0.1808], ["O", "4e", 0.2508, 0.5052, 0.1821], ["O", "4e", 0.3584, 0.0957, 0.478], ["O", "4e", 0.367, 0.6299, 0.2876]]}}, "values": {"formation_energy_eV_per_atom": -0.9, "energy_above_hull_meV_per_atom": 109, "cohesive_energy_eV_per_atom": 4.96, "band_gap_eV": 3.28, "gap_is_direct": true, "least_direct_gap_eV": 3.28, "density_g_per_cm3": 2.24, "volume_Å3_per_atom": 9.86, "magnetic_order": "none", "covalent_groups_of_non_metals_per_formula_unit": {"H2O": 4, "C10H2O8": 1}, "dimensions_of_bonding": 3, "is_polar": false, "nearest_neighbours_Å": {"H–O": 0.98, "H–C": 1.08, "C–O": 1.25, "C–C": 1.39, "Zn–O": 1.96}, "neighbours": {"Zn": "5 O at 1.96 to 2.22 Å [ZnO₅ trigonal bipyramid]", "H1 and H2": "1 O at 0.98 Å, facing 1 O at 1.76 to 1.80 Å (O–H···O 149 to 160°)", "H3 and H5": "1 O at 0.99 Å, facing 1 O at 1.70 to 1.72 Å (O–H···O 166 to 171°)", "H4": "1 C at 1.08 Å", "C1 and C4": "3 C at 1.39 to 1.50 Å", "C2 and C5": "2 O at 1.25 to 1.27 Å (124 to 125° apart) and 1 C at 1.49 to 1.50 Å", "C3": "1 H at 1.08 Å and 2 C at 1.39 Å (C–C–C 121°)", "O1, O3 and O6": "1 C at 1.26 to 1.27 Å and 1 Zn at 1.96 to 2.07 Å (C–O–Zn 116 to 132°)", "O2": "2 H at 0.98 Å (108° apart) and 1 Zn at 2.22 Å", "O4": "1 C at 1.25 Å", "O5": "2 H at 0.99 Å (109° apart) and 1 Zn at 1.98 Å"}, "lowest_mixture_of_other_formulas": [{"formula": "H2O", "space_group": "R-3", "share_of_atoms": 0.441, "formation_energy_eV_per_atom": -1.067, "structure_is_from": "the Materials Project"}, {"formula": "ZnCO3", "space_group": "R-3c", "share_of_atoms": 0.294, "formation_energy_eV_per_atom": -1.623, "structure_is_from": "the Materials Project"}, {"formula": "C", "share_of_atoms": 0.221}, {"formula": "CO2", "space_group": "Pa-3", "share_of_atoms": 0.044, "formation_energy_eV_per_atom": -1.384, "structure_is_from": "the Materials Project"}], "energy_above_that_mixture_meV_per_atom": 109}, "measured": ["Measured at 295 K: a = 5.259 Å, b = 16.342 Å, c = 9.063 Å and β = 117.14° (Wang et al., Acta Crystallographica E, 2007; COD 2216784). The relaxed volume is 3.3% smaller. In the measured cell, the relaxed fractional coordinates put every atom but H within 0.12 Å of its measured place, and every H within 0.33 Å. A measured place of H is often rough, above all where it was found with X-rays, which hardly see H and put it too near the atom that it is bonded to."], "notes_on_the_results": {"notes": ["DFT reaches this structure both by itself and after a learned potential has taken the relaxation's first steps. No distortion of lower symmetry was looked for, except any that an order of spins or orbitals brings, so the crystal may be unstable against one.", "No moments survive from a start with parallel spins.", "The band gap is direct, at the zone-boundary point k = (0.5, 0, 0). Here k is in the reciprocal axes of the conventional cell."]}, "run_times": {"relaxation_and_ground_state": ["The learned potential PET-MAD, first guess at the structure, which DFT may not use (68 atoms): 24 s on 4 vCPUs (AMD EPYC).", "r²SCAN+rVV10 single point, 3 runs (68 atoms): from 21 s (18 k-points, spin-polarised) to 27 s (72 k-points) on 16 vCPUs (AMD EPYC), summing to 75 s.", "r²SCAN+rVV10 relaxation, 2 runs (68 atoms, 9 steps): 22 s (10 k-points) and 31 s (18 k-points) on 16 vCPUs (AMD EPYC).", "r²SCAN+rVV10 single point with band energies, 2 runs (68 atoms, 18 k-points): 21 s (bands at 24 k-points) and 26 s (bands at 58 k-points) on 16 vCPUs (AMD EPYC).", "Together these used 48 vCPU-minutes."]}}